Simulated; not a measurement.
{"formula": "BaCu4SbAs2", "space_group": "P4/mmm", "property": "relaxed structure and formation energy", "method": {"name": "r²SCAN", "program": "dft", "known_error": "On compounds other than oxides and halides in our tests, it missed measured formation enthalpies by 0.06 eV per atom and volumes by 1.6% on average. Its competing phases and elements may have used any of our builds. Put on one zero, their energies agreed within 0.13 meV per atom in nine of ten, but about one magnetic run in fifty ended in another state."}, "notes": ["A learned potential took the relaxation's first steps, and DFT finished it. No distortion of lower symmetry was looked for, except any that an order of spins or orbitals brings, so the crystal may be unstable against one.", "The values with spin–orbit coupling rest on a further run, with no atom moved. All the others leave it out.", "The hull is built from a list of measured and predicted phases of these elements, in the same method. Most of those were relaxed by a learned potential and then loosely by DFT, which in a few left the potential's cell as it was.", "In our tests the cohesive energies of 22 transition metals missed by 0.4 eV per atom on average, and a compound carries its elements' errors in proportion.", "The states at the Fermi level are averaged over about 0.1 eV.", "Our list of phases has no other structure of this formula, so none was compared."], "structure": {"cell": {"a": 4.15, "c": 9.286}, "sites": [["Ba", "1a", 0, 0, 0], ["Cu", "4i", 0, 0.5, 0.3233], ["Sb", "1b", 0, 0, 0.5], ["As", "2h", 0.5, 0.5, 0.1938]], "relaxed_in": "r²SCAN", "before_relaxation": {"source": "a calculated one from the Alexandria database", "space_group": "P4/mmm", "cell": {"a": 4.225, "c": 9.138}, "sites": [["Ba", "1a", 0, 0, 0], ["Cu", "4i", 0, 0.5, 0.3214], ["Sb", "1b", 0, 0, 0.5], ["As", "2h", 0.5, 0.5, 0.1889]]}}, "values": {"formation_energy_eV_per_atom": -0.358, "energy_above_hull_meV_per_atom": 36, "cohesive_energy_eV_per_atom": 3.6, "band_gap_eV": 0.0, "states_at_fermi_level_per_eV_per_atom": 0.34, "unenhanced_sommerfeld_coefficient_mJ_per_K2_per_mol_of_atoms": 0.81, "density_g_per_cm3": 6.89, "volume_Å3_per_atom": 19.99, "magnetic_order": "none", "formation_energy_with_spin_orbit_eV_per_atom": -0.357, "band_gap_with_spin_orbit_eV": 0.0, "states_at_fermi_level_with_spin_orbit_per_eV_per_atom": 0.35, "dimensions_of_bonding": 3, "is_polar": false, "nearest_neighbours_Å": {"Cu–As": 2.4, "Cu–Sb": 2.65, "Ba–As": 3.44}, "neighbours": {"Ba": "8 As at 3.44 Å [BaAs₈ cube]", "Cu": "2 As at 2.40 Å (120° apart), 2 Sb at 2.65 Å and 4 Cu at 2.93 Å", "Sb": "8 Cu at 2.65 Å [cube]", "As": "4 Cu at 2.40 Å and 4 Ba at 3.44 Å [AsCu₄Ba₄ square antiprism]"}, "shortest_distances_of_other_pairs_Å": {"Ba–Cu": 3.65}, "lowest_mixture_of_other_formulas": [{"formula": "BaCu8As4", "space_group": "I4/m", "share_of_atoms": 0.542, "formation_energy_eV_per_atom": -0.274, "structure_is_from": "the Materials Project"}, {"formula": "Ba2Cu3As4", "space_group": "Ibam", "share_of_atoms": 0.188, "formation_energy_eV_per_atom": -0.692, "structure_is_by_analogy": true}, {"formula": "BaSb3", "space_group": "C2/m", "share_of_atoms": 0.167, "formation_energy_eV_per_atom": -0.694, "structure_is_from": "the Materials Project"}, {"formula": "Cu", "share_of_atoms": 0.104}], "energy_above_that_mixture_meV_per_atom": 36}, "notes_on_the_results": {"notes": ["Through its 8 As, Ba shares faces with 4 Ba, and edges with 4 Ba. That count leaves out Cu and Sb.", "The formation energy is relative to bcc Ba, fcc Cu, rhombohedral Sb and black As (not its usual form).", "No lower state came from starting with parallel spins."]}, "run_times": {"relaxation_and_ground_state": ["The learned potential PET-MAD, first guess at the structure, which DFT may not use (8 atoms): 14 s on 4 vCPUs (Intel Xeon).", "r²SCAN single point, 5 runs (8 atoms): from 8 s (196 k-points, light settings) to 16 s (64 k-points, spin-polarised) on 4 vCPUs (AMD EPYC), summing to 63 s.", "r²SCAN relaxation (8 atoms, 256 k-points, 6 steps): 22 s on 4 vCPUs (AMD EPYC).", "r²SCAN relaxation (8 atoms, 576 k-points, 4 steps): 11 s on 16 vCPUs (AMD EPYC).", "r²SCAN single point with band energies (8 atoms, 294 k-points, bands at 144 k-points): 20 s on 4 vCPUs (AMD EPYC).", "r²SCAN single point with density of states (8 atoms, 128 k-points, 1,024-point k-mesh for the density of states): 21 s on 4 vCPUs (AMD EPYC).", "r²SCAN+SOC single point with density of states (8 atoms, 128 k-points, 1,024-point k-mesh for the density of states): 25 s on 16 vCPUs (AMD EPYC).", "Together these used 19 vCPU-minutes."]}}